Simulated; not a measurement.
{"material": "HfO2 with Gd on 6.25% of the cation sites, Si on 3.12% of the cation sites and compensating vacancies on 1.56% of the O sites, stress-free", "wanted": "its permittivity, stiffness and piezoelectric constants", "series": ["Fluorite oxides with 2 Gd on cation sites, 1 Si on cation sites and 1 anion vacancy, in a cell of 32 formula units, stress-free: the host changes", "HfO2 with 2 X on cation sites, 1 Si on cation sites and 1 anion vacancy, in a cell of 32 formula units, stress-free: the element X changes", "HfO2 with 2 Gd on cation sites, 1 X on cation sites and 1 anion vacancy, in a cell of 32 formula units, stress-free: the element X changes", "HfO2 with 2n Gd on cation sites, n Si on cation sites and n anion vacancies, in a cell of 32 formula units, stress-free: the number n changes"], "method": "Plane-wave PAW DFT in our DFT code, at 0 K, in a neutral periodic cell of 32 formula units, Hf29Gd2SiO63, with a smooth cutoff centred at 570 eV (510 in HSE06). Structures were searched with the learned potential PET-MAD, and relaxed on the forces of r²SCAN+rVV10. The cations are in one fixed quasi-random arrangement. Vacancies and guest anions are on the lowest sites that a search of each stress-free phase found. The search for the tetragonal phase leans against forms in which Hf and Zr lose their eighth bond, so such a form can lie lower. The cell's edges are relaxed and its angles held, but for the monoclinic one. The 4f shell of Gd is held in the core. Values in r²SCAN, PBEsol, LDA and HSE06 are each relaxed again in that functional, on its own lattice. Gaps are between the last filled and the first empty level on four k-points that include Γ, after a search for lower electronic states. Optical permittivities and Born charges are by perturbation theory, on k-points that our DFT code refines. The ions' harmonic response, the stiffness and the Berry phases are by finite differences on the k-point (¼, ¼, ¼), and in HSE06 on those four points.", "definitions": "Permittivities are relative and at fixed strain, stiffnesses are at fixed field, and piezoelectric constants are the proper ones. All are those of one domain, with no part from moving walls, hopping defects or a change of phase. Axes 1, 2 and 3 are x, y and z, which lie along or near each cell's a, b and c. In the polar phase a is the long axis, and c points along the polarisation as counted from the fluorite structure. The tetragonal phase has a cell like the fluorite's, and its fourfold axis is that of its largest shift, which is usually a. d33f is along c, with the plane across it clamped. A mean is a third of the trace. The effective polar frequency is that at which one vibration with all the Born charges' strength would give the ions' part of the permittivity. The shifts are means along axis 3, for a field or a strain along it, and linearity is tested only there. Coordinations are Hoppe's effective ones.", "known_errors": ["Mean errors of r²SCAN+rVV10 against measurements at room temperature, with marks that were set beforehand: monoclinic and polar fluorites' static permittivity, 17% on 4 values (mark 25%); bulk yttria-stabilised zirconia's static permittivity, 21% on 4 values (mark 20%) and 44% on 1 change with doping, which misses; doped tetragonal and cubic films' static permittivity, 41% on 6 values (mark 25%), which misses; yttria-stabilised zirconia's optical permittivity, 9% on 1 value (mark 10%).", "For HfO2 and its alloys alone, the sizes were off by these amounts: static permittivity −31 to +145% (8 values).", "For ZrO2 and its alloys alone, the sizes were off by these amounts: static permittivity −11 to +27% (6 values); optical permittivity +9% (1 value).", "Laboratories differ by up to about half on these permittivities. Stiffnesses, piezoelectric constants, strained films and uncompensated vacancies weren't checked against measurements.", "Against denser k-meshes, in one or two doped cells, the semilocal permittivities, stiffnesses and e33 moved by 0.2% at most, and the shears' e by under 2%, but the one k-point splits tetragonal HfO2's two equal principal values by up to 6%.", "In 16 polar cells VASP, along our DFT code's patterns of shifts, differed on average by 2.9% in the ions' part of ε33, 3.7% in e33 and 0.6% in C33.", "In 3 doped hafnias, the standard deviation between two or three quasi-random arrangements was 0 to 2% in the monoclinic phase's mean static permittivity, 1 to 5% in the polar one's, 18 to 39% in the tetragonal one's and 7 to 43% in e33.", "In 5 doped zirconias, the standard deviation between two or three quasi-random arrangements was 0 to 1% in the monoclinic phase's mean static permittivity, 1 to 10% in the polar one's, 2 to 7% in the tetragonal one's and 3 to 32% in e33."], "doubts": ["Some of these results are doubtful; see the notes after them."], "phases": {"polar orthorhombic (Pca2₁)": {"mean_static_permittivity": {"r²SCAN+rVV10": 22.0, "r²SCAN": 22.3, "PBEsol": 23.2, "LDA": 22.7, "HSE06": 21.5}, "static_permittivity_11_22_33": {"r²SCAN+rVV10": [19.0, 23.3, 23.8], "r²SCAN": [19.3, 24.0, 23.8], "PBEsol": [20.1, 24.9, 24.5], "LDA": [19.6, 24.0, 24.5], "HSE06": [18.5, 22.9, 23.0]}, "mean_optical_permittivity": {"r²SCAN+rVV10": 4.63, "r²SCAN": 4.6, "PBEsol": 5.02, "LDA": 5.05, "HSE06": 4.32}, "e33_C_per_m2": {"r²SCAN+rVV10": -0.81, "r²SCAN": -0.81, "PBEsol": -0.8, "LDA": -0.75, "HSE06": -0.86}, "e31_C_per_m2": {"r²SCAN+rVV10": -0.78, "r²SCAN": -1.11, "PBEsol": -0.82, "LDA": -0.37, "HSE06": -1.17}, "e32_C_per_m2": {"r²SCAN+rVV10": -0.94, "r²SCAN": -0.99, "PBEsol": -0.94, "LDA": -0.86, "HSE06": -0.98}, "e15_C_per_m2": {"r²SCAN+rVV10": 0.06, "r²SCAN": -0.05, "PBEsol": 0.03, "LDA": 0.21, "HSE06": -0.08}, "e24_C_per_m2": {"r²SCAN+rVV10": 0.74, "r²SCAN": 0.67, "PBEsol": 0.72, "LDA": 0.87, "HSE06": 0.58}, "d33_pm_per_V": {"r²SCAN+rVV10": -1.1, "r²SCAN": -0.9, "PBEsol": -1.1, "LDA": -1.1, "HSE06": -1.0}, "d31_pm_per_V": {"r²SCAN+rVV10": -0.7, "r²SCAN": -2.1, "PBEsol": -1.0, "LDA": 1.1, "HSE06": -2.5}, "d32_pm_per_V": {"r²SCAN+rVV10": -1.7, "r²SCAN": -1.5, "PBEsol": -1.8, "LDA": -2.1, "HSE06": -1.4}, "d15_pm_per_V": {"r²SCAN+rVV10": 2.0, "r²SCAN": 0.1, "PBEsol": 1.4, "LDA": 5.1, "HSE06": -0.5}, "d24_pm_per_V": {"r²SCAN+rVV10": 11.1, "r²SCAN": 9.5, "PBEsol": 11.2, "LDA": 14.7, "HSE06": 7.9}, "d33f_pm_per_V": {"r²SCAN+rVV10": -1.9, "r²SCAN": -1.97, "PBEsol": -1.97, "LDA": -1.53, "HSE06": -2.1}, "C11_C22_C33_GPa": {"r²SCAN+rVV10": [353, 383, 389], "r²SCAN": [336, 377, 387], "PBEsol": [337, 363, 371], "LDA": [362, 387, 386], "HSE06": [328, 378, 390]}, "C23_C13_C12_GPa": {"r²SCAN+rVV10": [129, 118, 139], "r²SCAN": [127, 111, 129], "PBEsol": [125, 115, 133], "LDA": [133, 127, 149], "HSE06": [125, 105, 124]}, "C44_C55_C66_GPa": {"r²SCAN+rVV10": [78, 74, 116], "r²SCAN": [79, 71, 111], "PBEsol": [73, 70, 109], "LDA": [73, 73, 118], "HSE06": [81, 70, 110]}, "Hill_bulk_and_shear_moduli_GPa": {"r²SCAN+rVV10": [209, 99], "r²SCAN": [202, 98], "PBEsol": [200, 93], "LDA": [214, 96], "HSE06": [198, 98]}, "gap_eV": {"r²SCAN+rVV10": 4.48, "r²SCAN": 4.53, "PBEsol": 3.95, "LDA": 3.92, "HSE06": 5.67}, "lattice_constants_A": {"r²SCAN+rVV10": [5.243, 5.042, 5.072], "r²SCAN": [5.261, 5.056, 5.087], "PBEsol": [5.239, 5.041, 5.07], "LDA": [5.189, 4.999, 5.026], "HSE06": [5.26, 5.06, 5.089]}, "what_explains_them_in_r²SCAN+rVV10": {"volume_per_cation_site_A3": 33.52, "density_g_per_cm3": 10.103, "by_element": {"Gd": {"coordination": 6.7, "bond_A": 2.288, "bader_charge_e": 2.21, "mean_born_charge_e": 4.04, "shift_against_O_pm_per_MV_per_cm": 1.01, "shift_against_O_pm_per_percent_of_strain": -1.19}, "Hf": {"coordination": 6.6, "bond_A": 2.125, "bader_charge_e": 2.73, "mean_born_charge_e": 5.17, "shift_against_O_pm_per_MV_per_cm": 0.85, "shift_against_O_pm_per_percent_of_strain": -0.62}, "Si": {"coordination": 4.0, "bond_A": 1.678, "bader_charge_e": 3.3, "mean_born_charge_e": 3.86, "shift_against_O_pm_per_MV_per_cm": -0.42, "shift_against_O_pm_per_percent_of_strain": -2.14}, "O": {"coordination": 3.2, "bond_A": 2.1, "bader_charge_e": -1.38, "mean_born_charge_e": -2.57}}, "largest_shear_stress_that_the_held_shape_leaves_GPa": 0.8, "anions'_mean_polar_shift_A": 0.253, "vacancies'_and_guest_anions'_sites": [{"what": "anion vacancy", "bonded_sites": ["Hf", "Hf", "Si"], "nearest_dopant_A": 2.1}], "effective_polar_frequency_per_cm": 296, "ions'_part_of_the_permittivity_33": {"linear": 19.2, "between fields of ±1 MV/cm": 19.3}, "with_the_ions_clamped": {"e33_C_per_m2": 0.57, "C33_GPa": 449}, "ions'_part_of_e33_C_per_m2": {"linear": -1.38, "between strains of ±0.5%": -1.38}}}, "tetragonal (P4₂/nmc)": {"mean_static_permittivity": {"r²SCAN+rVV10": 33.7, "r²SCAN": 31.4, "PBEsol": 42.7, "LDA": 35.8, "HSE06": 29.2}, "static_permittivity's_principal_values": {"r²SCAN+rVV10": [22.3, 34.0, 44.7], "r²SCAN": [21.9, 32.6, 39.8], "PBEsol": [22.7, 44.6, 60.8], "LDA": [22.7, 38.8, 45.9], "HSE06": [21.5, 29.9, 36.2]}, "mean_optical_permittivity": {"r²SCAN+rVV10": 4.66, "r²SCAN": 4.62, "PBEsol": 5.07, "LDA": 5.1, "HSE06": 4.35}, "gap_eV": {"r²SCAN+rVV10": 4.88, "r²SCAN": 4.84, "PBEsol": 4.39, "LDA": 4.38, "HSE06": 5.98}, "lattice_constants_A": {"r²SCAN+rVV10": [5.075, 5.148, 5.075], "r²SCAN": [5.09, 5.167, 5.11], "PBEsol": [5.07, 5.139, 5.07], "LDA": [5.029, 5.081, 5.029], "HSE06": [5.091, 5.162, 5.111]}, "share_of_Hf_and_Zr_with_eight_bonds_of_those_that_vacancies_allow": {"r²SCAN+rVV10": 0.55, "r²SCAN": 0.35, "PBEsol": 0.91, "LDA": 0.91, "HSE06": 0.39}, "no_value": {"r²SCAN+rVV10": "It's unstable against some strain, so nothing that rests on its stiffness is given."}, "what_explains_them_in_r²SCAN+rVV10": {"volume_per_cation_site_A3": 33.15, "density_g_per_cm3": 10.217, "by_element": {"Gd": {"coordination": 7.9, "bond_A": 2.352, "bader_charge_e": 2.23, "mean_born_charge_e": 4.04, "shift_against_O_pm_per_MV_per_cm": 1.05}, "Hf": {"coordination": 6.6, "bond_A": 2.129, "bader_charge_e": 2.73, "mean_born_charge_e": 5.21, "shift_against_O_pm_per_MV_per_cm": 1.85}, "Si": {"coordination": 4.0, "bond_A": 1.661, "bader_charge_e": 3.31, "mean_born_charge_e": 3.74, "shift_against_O_pm_per_MV_per_cm": -1.9}, "O": {"coordination": 3.2, "bond_A": 2.106, "bader_charge_e": -1.38, "mean_born_charge_e": -2.59}}, "largest_shear_stress_that_the_held_shape_leaves_GPa": 1.5, "anions'_mean_tetragonal_shift_along_a_b_c_A": [0.12, 0.24, 0.07], "vacancies'_and_guest_anions'_sites": [{"what": "anion vacancy", "bonded_sites": ["Hf", "Hf", "Hf", "Si"], "nearest_dopant_A": 2.4}], "effective_polar_frequency_per_cm": 229, "ions'_part_of_the_permittivity_33": {"linear": 39.3, "between fields of ±1 MV/cm": 41.4}}}, "monoclinic (P2₁/c)": {"mean_static_permittivity": {"r²SCAN+rVV10": 17.4, "r²SCAN": 17.8, "PBEsol": 18.4, "LDA": 17.5, "HSE06": 17.3}, "static_permittivity's_principal_values": {"r²SCAN+rVV10": [14.7, 17.6, 19.9], "r²SCAN": [15.1, 17.8, 20.4], "PBEsol": [15.6, 18.4, 21.1], "LDA": [14.8, 17.7, 20.1], "HSE06": [14.8, 17.2, 19.8]}, "mean_optical_permittivity": {"r²SCAN+rVV10": 4.47, "r²SCAN": 4.44, "PBEsol": 4.83, "LDA": 4.87, "HSE06": 4.17}, "Hill_bulk_and_shear_moduli_GPa": {"r²SCAN+rVV10": [185, 86]}, "gap_eV": {"r²SCAN+rVV10": 4.45, "r²SCAN": 4.53, "PBEsol": 3.98, "LDA": 3.92, "HSE06": 5.67}, "lattice_constants_A": {"r²SCAN+rVV10": [5.307, 5.121, 5.184], "r²SCAN": [5.338, 5.144, 5.182], "PBEsol": [5.308, 5.123, 5.181], "LDA": [5.25, 5.072, 5.146], "HSE06": [5.341, 5.156, 5.178]}, "what_explains_them_in_r²SCAN+rVV10": {"angles_deg": [90.0, 90.0, 99.2], "volume_per_cation_site_A3": 34.76, "density_g_per_cm3": 9.743, "by_element": {"Gd": {"coordination": 6.6, "bond_A": 2.275, "bader_charge_e": 2.19, "mean_born_charge_e": 3.94, "shift_against_O_pm_per_MV_per_cm": 0.49}, "Hf": {"coordination": 6.5, "bond_A": 2.119, "bader_charge_e": 2.72, "mean_born_charge_e": 5.1, "shift_against_O_pm_per_MV_per_cm": 0.53}, "Si": {"coordination": 4.0, "bond_A": 1.677, "bader_charge_e": 3.3, "mean_born_charge_e": 3.97, "shift_against_O_pm_per_MV_per_cm": 0.05}, "O": {"coordination": 3.2, "bond_A": 2.097, "bader_charge_e": -1.37, "mean_born_charge_e": -2.54}}, "largest_shear_stress_that_the_held_shape_leaves_GPa": 2.1, "vacancies'_and_guest_anions'_sites": [{"what": "anion vacancy", "bonded_sites": ["Hf", "Hf", "Si"], "nearest_dopant_A": 2.1}], "effective_polar_frequency_per_cm": 337, "ions'_part_of_the_permittivity_33": {"linear": 13.0, "between fields of ±1 MV/cm": 13.1}}}}, "changes": {"from": "HfO2, stress-free", "the polar phase's mean static permittivity": {"r²SCAN+rVV10": 1.1, "r²SCAN": 0.7, "PBEsol": 0.9, "LDA": 1.6, "HSE06": 0.7, "methods_agree_on_the_sign": "yes"}, "the polar phase's e33, in C/m²": {"r²SCAN+rVV10": 0.59, "r²SCAN": 0.46, "PBEsol": 0.54, "LDA": 0.72, "HSE06": 0.44, "methods_agree_on_the_sign": "yes"}, "the polar phase's d33 with its plane clamped, in pm/V": {"r²SCAN+rVV10": 1.52, "r²SCAN": 1.13, "PBEsol": 1.45, "LDA": 2.11, "HSE06": 1.01, "methods_agree_on_the_sign": "yes"}, "the tetragonal phase's mean static permittivity": {"r²SCAN+rVV10": -45.9, "r²SCAN": -90.7, "PBEsol": -42.7, "LDA": -20.4, "HSE06": -52.1, "methods_agree_on_the_sign": "yes"}, "the monoclinic phase's mean static permittivity": {"r²SCAN+rVV10": 0.1, "r²SCAN": 0.2, "PBEsol": 0.2, "LDA": 0.0, "HSE06": 0.3, "methods_agree_on_the_sign": "too close to tell"}}, "r²SCAN+rVV10_structure_of_the_polar_phase": {"cell_A": [[10.486, 0.0, 0.0], [0.0, 10.085, 0.0], [0.0, 0.0, 10.144]], "fractional_positions": {"Gd": "0.9880 0.9910 0.9997; 0.4901 0.4955 0.5048", "Hf": "0.9833 0.9949 0.4932; 0.0217 0.7682 0.7365; 0.0131 0.7574 0.2526; 0.9864 0.4896 0.0030; 0.9864 0.4877 0.4992; 0.0177 0.2553 0.7378; 0.0183 0.2583 0.2496; 0.7673 0.9908 0.7498; 0.7638 0.9911 0.2484; 0.7353 0.7542 0.0032; 0.7355 0.7637 0.5032; 0.7643 0.4908 0.2492; 0.7213 0.2550 0.0018; 0.7395 0.2597 0.5017; 0.4835 0.9862 0.0032; 0.4881 0.9963 0.5015; 0.5156 0.7564 0.7519; 0.5165 0.7578 0.2513; 0.4796 0.4893 0.0040; 0.5124 0.2573 0.7547; 0.5171 0.2581 0.2559; 0.2710 0.9896 0.7512; 0.2668 0.9903 0.2512; 0.2305 0.7542 0.0017; 0.2356 0.7574 0.4963; 0.2616 0.4893 0.7533; 0.2661 0.4896 0.2511; 0.2317 0.2551 0.0022; 0.2392 0.2579 0.5008", "Si": "0.7530 0.5119 0.7362", "O": "0.8677 0.8337 0.8630; 0.8853 0.8610 0.6192; 0.8663 0.8573 0.3742; 0.8739 0.8446 0.1286; 0.8280 0.5943 0.6138; 0.9264 0.5939 0.3323; 0.8197 0.5888 0.0732; 0.8570 0.4412 0.8395; 0.8947 0.3415 0.6055; 0.8679 0.3564 0.3645; 0.8829 0.3500 0.1083; 0.9242 0.1009 0.8124; 0.8166 0.0881 0.5667; 0.9329 0.0904 0.3176; 0.8059 0.0910 0.0745; 0.6195 0.8843 0.8758; 0.6362 0.9051 0.6253; 0.6181 0.8900 0.3781; 0.6306 0.8920 0.1259; 0.6838 0.6338 0.8203; 0.5778 0.6746 0.5805; 0.6799 0.6519 0.3331; 0.5695 0.6561 0.0734; 0.5963 0.3764 0.8903; 0.6576 0.4064 0.6521; 0.6263 0.3866 0.3770; 0.6309 0.3930 0.1309; 0.6822 0.1565 0.8234; 0.5679 0.1727 0.5715; 0.6812 0.1535 0.3266; 0.5644 0.1567 0.0764; 0.3668 0.8517 0.8775; 0.3895 0.8588 0.6272; 0.3681 0.8560 0.3770; 0.3845 0.8509 0.1260; 0.4244 0.5940 0.8258; 0.3102 0.6015 0.5881; 0.4267 0.5932 0.3096; 0.3104 0.5863 0.0684; 0.3553 0.3583 0.8779; 0.3773 0.3501 0.6338; 0.3653 0.3505 0.3725; 0.3815 0.3516 0.1266; 0.4348 0.0882 0.8249; 0.3213 0.0892 0.5717; 0.4342 0.0877 0.3214; 0.3169 0.0846 0.0701; 0.1277 0.8822 0.8648; 0.1354 0.8926 0.6226; 0.1158 0.8940 0.3741; 0.1409 0.8822 0.1301; 0.1393 0.6317 0.8337; 0.0650 0.6600 0.5683; 0.1794 0.6557 0.3246; 0.0610 0.6578 0.0763; 0.1021 0.3781 0.8778; 0.1351 0.3954 0.6245; 0.1177 0.3927 0.3770; 0.1303 0.4006 0.1258; 0.1812 0.1514 0.8234; 0.0752 0.1543 0.5701; 0.1834 0.1573 0.3235; 0.0743 0.1662 0.0824"}}, "notes_on_the_results": {"doubts": ["In r²SCAN+rVV10, r²SCAN and HSE06 the tetragonal cell has distorted with the cell's own period, and only 35 to 55% of the Hf and Zr that could have eight bonds keep them. That can halve its permittivity. The other methods are in a less distorted form.", "In r²SCAN+rVV10 the tetragonal cell would deform if it were wholly free, so its permittivity is only that of a held cell. The other methods weren't tested for that.", "The tetragonal phase's atoms moved further after its cell was relaxed, which leaves a stress of 1.1 GPa in r²SCAN+rVV10."]}, "run_times": ["one phase's search with PET-MAD, and its r²SCAN+rVV10 relaxations in our DFT code, 6 runs (95 atoms): 519 to 3,207 s each on 8 vCPUs (AMD EPYC).", "r²SCAN+rVV10 relaxations and responses to fields and strains, for 3 phases, in our DFT code (95 atoms): 5,313 s on 16 vCPUs (Intel Xeon).", "the phases relaxed again in r²SCAN, in our DFT code, with steps from PET-MAD (95 atoms): 376 s on 8 vCPUs (AMD EPYC).", "r²SCAN relaxations and responses to fields and strains, for 3 phases, in our DFT code (95 atoms): 3,290 s on 16 vCPUs (AMD EPYC).", "the phases relaxed again in PBEsol, in our DFT code, with steps from PET-MAD (95 atoms): 280 s on 8 vCPUs (AMD EPYC).", "PBEsol relaxations and responses to fields and strains, for 3 phases, in our DFT code (95 atoms): 1,930 s on 16 vCPUs (AMD EPYC).", "the phases relaxed again in LDA, in our DFT code, with steps from PET-MAD (95 atoms): 270 s on 8 vCPUs (AMD EPYC).", "LDA relaxations and responses to fields and strains, for 3 phases, in our DFT code (95 atoms): 1,812 s on 16 vCPUs (AMD EPYC).", "HSE06 relaxations and responses to fields and strains, for 3 phases, in our DFT code (95 atoms): 510 s on one H200."]}